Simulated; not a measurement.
{"material": "amorphous SiO₂/largely crystalline HfO₂ with an oxide layer of 50% Nb and 50% Ta", "family": "dipole layers between amorphous silica and largely crystalline hafnia", "design": {"dopant": "Nb", "codopant": "Ta", "share": 50}, "added_cations_1e14_per_cm2": {"Nb": 3.63, "Ta": 3.63}, "method": "Learned potentials made this structure. NEP89 quenched the two films, and PET-MAD relaxed them, and then, with every mass set to 25 u, melted the middle of the stack at 5000 K, held it at 3200 K for 4.5 ps, cooled it to 1400 K in 9 ps and then to 100 K, and relaxed it. r²SCAN at 500 eV (PAW, Γ point, dipole correction) then relaxed it for up to 12 steps, towards 0.12 eV/Å. Atoms tagged 0 stayed where the potentials put them, and those tagged 2 moved as one body. The undoped stacks' and crystalline oxides' values were calculated beforehand in the DFT code, with the same PAW files. A threshold shift is the vacuum step of a blank, which is the same stack with a layer of HfO₂, less this stack's.", "check_against_measurements": "This method missed its check: for six elements, differences between mean shifts were 0.32 V off, where 0.25 was allowed and predicting no change gives 0.44. That supports a large change's direction, and not its size. The other quantities are unchecked. No measured shift was compared for Nb.", "limits": "There is no silicon channel, gate metal or fixed charge, and the layer was put at the interface by hand. The potentials have no explicit long-range electrostatics. PET-MAD's energies favour large dipoles more than r²SCAN's do, so it probably exaggerates differences between layers. The slab's free faces can set its gap. The melt's height is fixed by an assumed volume for each oxide, which the added thickness mostly repeats.", "note": "This is one small glass. Its step scatters from glass to glass by 0.6 to 1.2 V, depending on the layer, so only the mean of many is a prediction. A state's shares are as the DFT code divides it among the atoms, and another division would give other shares.", "zero_of_the_shifts": "The blank only adds HfO₂ to HfO₂, which should shift nothing, yet its vacuum step lies 0.26 ± 0.05 V from that of the stack with no layer, for an unknown cause. So the zero of these shifts is unsure by about that much, and those from the blank were mostly more negative than the measured ones. This layer's mean shift is negative from the blank and positive from the stack with no layer, so the calculation doesn't show which way it moves a threshold.", "threshold_shift_of_all_cells_V": {"mean": -0.201, "standard_error": 0.067, "cells": 128, "mean_from_the_stack_with_no_layer": 0.063}, "r2SCAN": {"vacuum_step_hafnia_less_silica_eV": -1.238, "slab_gap_eV": 3.357, "highest_filled_state_shares": {"Si": 0.01, "O": 0.95, "Hf": 0.03, "Ta": 0.0, "Nb": 0.01}, "lowest_empty_state_shares": {"Si": 0.0, "O": 0.33, "Hf": 0.03, "Ta": 0.04, "Nb": 0.6}, "threshold_shift_V": -0.783, "largest_force_left_eV_per_angstrom": 0.034, "dopants": {"Nb": {"effective_coordination_number": 4.46, "oxygen_bond_angstrom": 1.899, "share_of_its_oxygens_on_Si": 0.18, "share_of_its_oxygens_on_Hf": 0.65}, "Ta": {"effective_coordination_number": 4.58, "oxygen_bond_angstrom": 1.915, "share_of_its_oxygens_on_Si": 0.47, "share_of_its_oxygens_on_Hf": 0.18}}, "Si_O_Si_bridges": 41, "oxygens_on_one_Si": 14, "O_O_bonds": 0}, "structure_from_the_learned_potentials": {"cell_angstrom": [10.5, 10.5, 30.0], "elements": "Si O O Si O O Si O O O O O O O O O O O Si Si O Si O O O O Si Si O O Si O O Si Si O Si O Si Si O O O O Si Si O O O O O O O Si Si O O O Si Si Si O O Si O O O Si O O O Si O Hf Hf O Hf O O O Hf O O Hf O O O O O O Hf Hf Hf O O O O Hf O Hf Hf O O Hf Hf O O Hf O Hf Hf O Hf O Hf O Hf O O O O O Hf O O Hf O O O Hf O O O O O O O O O O O Hf O Hf Ta O O O O Ta Nb O O O O Nb Ta Ta O O O Nb O O O O O O O O O Nb", "tags": "1101100101110010011011110110010001000101000001111001001000110110100010101112221221122122211212112222111212211222211211112211221211212112212211121111111111111111111111111111", "positions_angstrom": [[5.392, 8.965, 10.7], [2.968, 6.662, 9.919], [6.627, 9.704, 5.532], [9.956, 2.417, 12.485], [6.905, 6.42, 12.418], [6.718, 4.893, 7.726], [4.509, 2.993, 8.439], [5.904, 2.884, 9.267], [7.6, 8.615, 7.824], [9.646, 0.847, 12.654], [5.572, 7.348, 10.495], [6.76, 9.622, 10.13], [5.556, 5.339, 5.389], [1.045, 4.351, 6.05], [4.133, 9.633, 9.92], [8.348, 3.036, 8.389], [1.243, 9.675, 5.663], [7.158, 4.939, 10.244], [10.21, 7.443, 12.826], [0.204, 8.68, 6.44], [2.965, 7.664, 12.237], [4.381, 10.298, 16.462], [9.576, 9.773, 14.812], [9.336, 8.772, 12.475], [4.457, 6.346, 7.508], [5.949, 0.02, 16.836], [1.998, 7.487, 10.934], [7.862, 9.688, 6.609], [9.864, 2.401, 6.352], [2.175, 2.761, 10.843], [4.021, 10.445, 8.549], [7.293, 3.114, 5.941], [2.915, 6.08, 5.416], [0.892, 2.361, 9.874], [3.371, 5.82, 8.571], [4.822, 3.277, 6.86], [7.117, 3.914, 8.97], [10.141, 2.739, 10.881], [1.555, 5.878, 6.305], [6.941, 6.463, 10.81], [3.652, 4.265, 8.989], [3.831, 10.454, 5.428], [1.917, 5.953, 7.886], [3.85, 1.557, 8.638], [6.113, 4.17, 6.387], [8.919, 10.087, 13.381], [8.118, 7.336, 10.1], [9.198, 6.379, 13.503], [5.188, 9.572, 12.19], [1.891, 1.73, 6.281], [5.171, 9.845, 7.567], [0.822, 0.772, 9.522], [8.015, 0.734, 7.098], [0.844, 2.901, 6.786], [7.61, 6.566, 13.876], [9.223, 9.119, 5.931], [2.683, 10.059, 7.713], [0.941, 3.118, 8.399], [0.364, 9.716, 9.454], [7.982, 8.814, 9.424], [2.395, 0.167, 6.226], [0.883, 7.706, 13.932], [7.306, 7.936, 14.674], [8.362, 2.306, 6.918], [1.238, 7.994, 16.686], [4.749, 7.971, 5.51], [0.517, 7.113, 6.048], [4.431, 6.442, 5.894], [9.284, 9.684, 9.823], [0.293, 8.938, 8.047], [8.81, 3.284, 13.246], [5.069, 9.499, 5.968], [8.806, 7.682, 17.071], [9.424, 2.114, 20.249], [7.076, 8.646, 16.578], [3.757, 9.04, 22.792], [4.874, 7.292, 23.08], [6.239, 0.289, 24.553], [2.769, 4.815, 20.2], [3.755, 5.546, 22.792], [4.872, 0.291, 23.078], [0.465, 5.314, 18.478], [3.31, 5.506, 17.348], [7.538, 9.034, 24.181], [3.757, 2.043, 22.79], [10.461, 7.277, 20.793], [9.007, 5.538, 22.792], [6.283, 2.035, 22.594], [8.682, 0.285, 24.603], [8.967, 4.756, 16.367], [8.806, 7.575, 19.186], [2.289, 9.039, 24.185], [0.988, 5.43, 20.455], [3.433, 3.793, 24.604], [5.147, 3.814, 20.909], [6.534, 3.476, 16.557], [8.682, 3.783, 24.602], [4.872, 3.794, 23.078], [8.687, 7.287, 24.609], [7.534, 2.034, 24.179], [0.996, 9.177, 20.325], [7.633, 7.256, 20.839], [7.72, 3.448, 20.732], [2.286, 2.041, 24.18], [4.173, 4.108, 19.037], [0.99, 3.791, 24.554], [9.009, 9.034, 22.792], [6.178, 1.967, 20.498], [3.206, 3.151, 14.752], [10.126, 7.286, 23.084], [10.122, 3.786, 23.079], [1.038, 9.03, 22.601], [7.537, 5.536, 24.181], [10.294, 3.898, 20.955], [6.12, 8.756, 20.555], [3.438, 7.293, 24.611], [7.29, 1.541, 17.505], [4.963, 7.306, 20.943], [6.176, 2.283, 13.955], [5.281, 0.156, 20.912], [6.285, 9.033, 22.597], [6.245, 7.287, 24.554], [7.065, 5.365, 17.114], [7.716, 1.032, 19.617], [6.24, 3.79, 24.552], [2.286, 5.542, 24.184], [2.84, 3.091, 17.909], [1.033, 2.035, 22.596], [0.515, 2.34, 18.98], [10.107, 9.343, 16.65], [6.284, 5.536, 22.596], [8.382, 10.323, 17.153], [1.035, 5.535, 22.598], [3.484, 7.248, 15.182], [3.409, 0.94, 16.912], [3.433, 0.292, 24.603], [9.006, 2.034, 22.788], [0.801, 0.407, 16.981], [0.995, 7.286, 24.559], [0.991, 0.291, 24.554], [10.229, 0.302, 20.94], [6.878, 5.279, 20.548], [8.7, 2.864, 18.343], [10.123, 0.285, 23.079], [2.794, 7.441, 17.406], [2.261, 7.719, 19.198], [8.347, 1.989, 15.742], [8.263, 5.629, 18.876], [1.414, 8.886, 10.36], [2.705, 3.072, 12.682], [1.901, 1.285, 18.123], [2.956, 4.92, 12.803], [7.315, 10.48, 13.448], [4.055, 1.668, 12.63], [5.468, 2.355, 18.703], [7.532, 3.263, 14.728], [2.478, 6.671, 13.824], [5.431, 0.51, 13.38], [0.93, 2.713, 13.187], [6.068, 6.996, 16.856], [1.63, 5.366, 15.115], [2.432, 4.058, 16.116], [0.6, 6.803, 11.57], [7.091, 8.649, 18.802], [7.098, 5.286, 14.783], [2.214, 0.085, 19.494], [4.508, 10.261, 14.814], [3.999, 8.907, 17.21], [0.771, 3.148, 16.39], [10.221, 9.029, 18.85], [5.806, 5.232, 18.815], [10.046, 3.965, 17.587]]}, "structure_after_r2SCAN": {"cell_angstrom": [10.5, 10.5, 30.0], "elements": "Si O O Si O O Si O O O O O O O O O O O Si Si O Si O O O O Si Si O O Si O O Si Si O Si O Si Si O O O O Si Si O O O O O O O Si Si O O O Si Si Si O O Si O O O Si O O O Si O Hf Hf O Hf O O O Hf O O Hf O O O O O O Hf Hf Hf O O O O Hf O Hf Hf O O Hf Hf O O Hf O Hf Hf O Hf O Hf O Hf O O O O O Hf O O Hf O O O Hf O O O O O O O O O O O Hf O Hf Ta O O O O Ta Nb O O O O Nb Ta Ta O O O Nb O O O O O O O O O Nb", "tags": "1101100101110010011011110110010001000101000001111001001000110110100010101112221221122122211212112222111212211222211211112211221211212112212211121111111111111111111111111111", "positions_angstrom": [[5.41, 8.872, 10.601], [3.042, 6.702, 9.883], [6.627, 9.704, 5.532], [10.252, 2.152, 12.47], [6.82, 6.331, 12.375], [6.718, 4.893, 7.726], [4.509, 2.993, 8.439], [5.898, 2.895, 9.274], [7.6, 8.615, 7.824], [9.897, 0.587, 12.56], [5.602, 7.268, 10.349], [6.758, 9.6, 10.073], [5.556, 5.339, 5.389], [1.045, 4.351, 6.05], [4.137, 9.601, 9.903], [8.348, 3.036, 8.389], [1.243, 9.675, 5.663], [7.228, 4.905, 10.24], [10.303, 7.112, 12.704], [0.204, 8.68, 6.44], [2.959, 7.529, 12.244], [4.704, 9.955, 16.305], [9.858, 9.468, 14.696], [9.541, 8.507, 12.383], [4.457, 6.346, 7.508], [6.264, -0.396, 16.735], [2.029, 7.427, 10.91], [7.862, 9.688, 6.609], [9.864, 2.401, 6.352], [2.35, 2.618, 10.732], [4.021, 10.445, 8.549], [7.293, 3.114, 5.941], [2.915, 6.08, 5.416], [1.008, 2.291, 9.83], [3.371, 5.82, 8.571], [4.822, 3.277, 6.86], [7.117, 3.914, 8.97], [10.317, 2.623, 10.903], [1.555, 5.878, 6.305], [6.959, 6.422, 10.772], [3.652, 4.265, 8.989], [3.831, 10.454, 5.428], [1.917, 5.953, 7.886], [3.85, 1.557, 8.638], [6.113, 4.17, 6.387], [9.174, 9.823, 13.29], [8.142, 7.325, 10.11], [9.21, 6.037, 13.184], [5.292, 9.317, 12.138], [1.891, 1.73, 6.281], [5.171, 9.845, 7.567], [0.889, 0.715, 9.46], [8.015, 0.734, 7.098], [0.844, 2.901, 6.786], [7.695, 6.278, 13.746], [9.223, 9.119, 5.931], [2.683, 10.059, 7.713], [0.941, 3.118, 8.399], [0.381, 9.679, 9.468], [8.004, 8.796, 9.417], [2.395, 0.167, 6.226], [0.913, 7.181, 13.902], [7.53, 7.626, 14.609], [8.362, 2.306, 6.918], [1.559, 7.508, 16.56], [4.749, 7.971, 5.51], [0.517, 7.113, 6.048], [4.431, 6.442, 5.894], [9.296, 9.676, 9.829], [0.293, 8.938, 8.047], [9.176, 3.039, 13.282], [5.069, 9.499, 5.968], [9.106, 7.203, 16.912], [9.79, 1.598, 20.109], [7.361, 8.24, 16.532], [4.197, 8.485, 22.642], [5.314, 6.737, 22.931], [6.68, -0.266, 24.404], [3.16, 4.361, 20.052], [4.196, 4.99, 22.643], [5.312, -0.264, 22.928], [0.802, 4.806, 18.328], [3.693, 5.073, 17.198], [7.978, 8.479, 24.032], [4.197, 1.488, 22.641], [10.882, 6.749, 20.621], [9.448, 4.983, 22.643], [6.724, 1.48, 22.445], [9.122, -0.27, 24.454], [9.257, 4.24, 16.157], [9.218, 7.056, 19.034], [2.729, 8.484, 24.036], [1.36, 4.889, 20.307], [3.873, 3.238, 24.455], [5.527, 3.287, 20.76], [6.835, 3.115, 16.446], [9.122, 3.228, 24.453], [5.312, 3.238, 22.929], [9.127, 6.732, 24.46], [7.974, 1.479, 24.03], [1.397, 8.681, 20.142], [8.066, 6.726, 20.695], [8.101, 2.936, 20.59], [2.727, 1.486, 24.031], [4.557, 3.631, 18.899], [1.431, 3.236, 24.405], [9.449, 8.479, 22.642], [6.548, 1.441, 20.353], [3.578, 2.863, 14.584], [10.566, 6.731, 22.934], [10.562, 3.231, 22.93], [1.478, 8.474, 22.452], [7.977, 4.98, 24.032], [10.7, 3.353, 20.817], [6.53, 8.221, 20.424], [3.878, 6.738, 24.462], [7.634, 1.096, 17.372], [5.416, 6.731, 20.79], [6.484, 2.051, 13.736], [5.686, -0.385, 20.775], [6.725, 8.478, 22.448], [6.685, 6.732, 24.405], [7.392, 4.995, 16.982], [8.094, 0.529, 19.487], [6.681, 3.234, 24.403], [2.726, 4.986, 24.035], [3.169, 2.676, 17.801], [1.474, 1.48, 22.447], [0.828, 1.867, 18.801], [10.426, 8.871, 16.481], [6.725, 4.981, 22.447], [8.724, 9.869, 17.049], [1.475, 4.98, 22.449], [3.736, 6.863, 15.016], [3.747, 0.608, 16.751], [3.873, -0.263, 24.454], [9.446, 1.479, 22.639], [1.155, -0.101, 16.821], [1.435, 6.731, 24.41], [1.431, -0.264, 24.404], [10.628, -0.223, 20.784], [7.275, 4.772, 20.4], [9.036, 2.397, 18.198], [10.563, -0.27, 22.93], [3.167, 7.015, 17.205], [2.689, 7.322, 19.006], [8.565, 1.543, 15.58], [8.642, 5.125, 18.707], [1.411, 8.837, 10.39], [2.987, 2.804, 12.551], [2.222, 0.84, 17.949], [3.156, 4.681, 12.673], [7.564, 10.176, 13.324], [4.335, 1.441, 12.425], [5.851, 1.854, 18.552], [7.82, 2.941, 14.651], [2.624, 6.321, 13.727], [5.716, 0.281, 13.238], [1.259, 2.343, 13.124], [6.325, 6.602, 16.809], [1.907, 4.967, 15.078], [2.782, 3.657, 16.008], [0.688, 6.594, 11.408], [7.513, 8.167, 18.7], [7.303, 4.969, 14.666], [2.563, -0.347, 19.319], [4.826, 10.035, 14.675], [4.281, 8.548, 16.972], [1.135, 2.672, 16.258], [10.609, 8.515, 18.681], [6.186, 4.753, 18.683], [10.365, 3.486, 17.402]]}, "run_times": ["melt and quench of 2 cells with the learned potential PET-MAD, 64 runs (172 atoms): 2,566 to 5,999 s each on 4 vCPUs (AMD EPYC, Intel Xeon).", "r²SCAN relaxation, 128 runs (172 atoms): 135 to 1,030 s each on 16 vCPUs (AMD EPYC, Intel Xeon).", "HSE06 single point, 4 runs (172 atoms): 442 to 1,088 s each on 16 vCPUs (AMD EPYC, Intel Xeon)."]}